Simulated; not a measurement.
{"formula": "Ge", "space_group": "Fd-3m", "property": "a dopant's or impurity's charge states, levels and formation energy", "of": {"defect": "interstitial F"}, "series": ["Guests between the atoms in Ge (Fd-3m)", "F between the atoms in different crystals"], "results": {"r²SCAN": {"method": {"name": "r²SCAN supercell at one k-point, searched from several starting structures in PBEsol, corrected for its size, and set against HSE06's band edges, with the energies of the states that are stable or nearly so from a larger supercell of 128 atoms at four k-points", "program": "VASP 6.6.1 for the supercells and the alignment of the band edges, and our DFT code for the host's permittivities, gap in HSE06 and competing phases, with our own scripts for the search, the relaxations and the size correction", "known_error": "As it's run here, against 10 measured levels of interstitials (all in Si or Ge), this method was 0.08 eV off on average, or 7% of the gap (18% at worst), where guessing mid-gap is 27% off. Any that it didn't find in the gap (2) count as at its edge. That passed our mark. For impurities of all sorts it missed our pass mark in Ge, since it lacked over a fifth of the levels and it often mistook the change from one guest to another: 29 levels were 24% of the gap off on average, and mostly too high. The tests of the method as it's run here weren't blind: the calculation, and our rules for which values count, were refined after results on those cases had been seen, though nothing was fitted to them. Formation energies were checked only for 8 interstitial 3d metals in Si, and were 0.43 eV (16%) from measured ones on average, and mostly too low.", "formation_energies": "They are VASP's, all raised by 0.06 eV, which is our DFT code's difference from it on single points at a charge of −1, each with its own elements. That is because VASP's PAW files here are lighter."}, "values": {"host_band_gap_in_HSE06_eV": 0.76, "stable_charges": [1, -1], "further_charges_may_be_stable": true, "transition_levels": [{"charges": "+1/-1", "above_valence_band_eV": 0.01, "below_conduction_band_eV": 0.74}], "formation_energy_with_fermi_level_at_valence_band_top_eV": {"+1": 1.64, "-1": 1.67}, "formation_energy_with_fermi_level_in_mid_gap_eV": 1.29, "growth_for_these_energies": {"favours_the_defect": "most", "chemical_potentials_from_elements_at_0_K_eV": {"F": -3.29}, "in_equilibrium_with": ["solid Ge₅F₁₂ from the Materials Project"]}}, "bader_charges": {"method": "Bader's partition of r²SCAN's density in our DFT code, on VASP's structures and spins, in units of e. They are usually much smaller than formal charges.", "by_the_cell's_charge": {"+1": {"guest": -0.79, "nearest_neighbours": [{"element": "Ge", "count": 2, "mean_charge": 0.41, "in_the_perfect_crystal": 0.0}]}, "−1": {"guest": -0.84, "nearest_neighbours": [{"element": "Ge", "count": 10, "mean_charge": 0.09, "in_the_perfect_crystal": 0.0}]}}}, "second_code": {"method": "Our DFT code repeated the stable states in r²SCAN as single points on VASP's structures and spins, with its own PAW files and its own energies of the elements. It then searched each for a lower electronic state, with the spin free and the atoms held. The structures, the band edges, any change in a larger supercell and any hydrogen-like estimate are taken from the first calculation, so those aren't checked.", "levels_above_valence_band": {"(+1/−1)": {"VASP_eV": 0.01, "dft_eV": 0.04, "difference_as_percent_of_the_gap": 3.4}}, "formation_energy_from_the_elements_in_mid_gap": {"VASP_eV": -2.06, "dft_eV": -2.0, "difference_as_percent": 3.0}, "search_by_charge": {"+1": "It found no state more than 0.05 eV lower.", "−1": "It found no state more than 0.05 eV lower."}}}, "HSE06": {"method": {"name": "HSE06 supercell at one k-point, with the atoms relaxed from where r²SCAN left them after a search in PBEsol, and corrected for its size, with r²SCAN's changes of energy in a larger supercell of 128 atoms at four k-points", "program": "Our DFT code, after the semilocal runs in VASP 6.6.1, with our own scripts for the search, the relaxations and the size correction", "known_error": "As it's run here, against 9 measured levels of interstitials (all in Si or Ge), this method was 0.13 eV off on average, or 12% of the gap (28% at worst), where guessing mid-gap is 26% off. Any that it didn't find in the gap (2) count as at its edge. That missed our pass mark, since it lacked over a fifth of the levels. It gave no value for 1 more. For impurities of all sorts it missed our pass mark in Ge, since it lacked over a fifth of the levels and it often mistook the change from one guest to another: 30 levels were 24% of the gap off on average, and mostly too high. The tests of the method as it's run here weren't blind: the calculation, and our rules for which values count, were refined after results on those cases had been seen, though nothing was fitted to them."}, "values": {"host_band_gap_eV": 0.76, "stable_charges": [1, -1], "further_charges_may_be_stable": true, "transition_levels": [{"charges": "+1/-1", "above_valence_band_eV": 0.1, "below_conduction_band_eV": 0.66}]}}, "DD-RSH-CAM": {"method": {"name": "DD-RSH-CAM supercell at one k-point, with the atoms relaxed from where r²SCAN left them after a search in PBEsol, and corrected for its size, with r²SCAN's changes of energy in a larger supercell of 128 atoms at four k-points", "program": "Our DFT code, after the semilocal runs in VASP 6.6.1, with our own scripts for the search, the relaxations and the size correction", "known_error": "As it's run here, against 9 measured levels of interstitials (all in Si or Ge), this method was 0.23 eV off on average, or 20% of the gap (54% at worst), and mostly too high, where guessing mid-gap is 26% off. Any that it didn't find in the gap (2) count as at its edge. That missed our pass mark, since it lacked over a fifth of the levels. It gave no value for 1 more. For impurities of all sorts it missed our pass mark in Ge, since it lacked over a fifth of the levels and it often mistook the change from one guest to another: 30 levels were 23% of the gap off on average, and mostly too high. The tests of the method as it's run here weren't blind: the calculation, and our rules for which values count, were refined after results on those cases had been seen, though nothing was fitted to them."}, "values": {"host_band_gap_eV": 0.71, "stable_charges": [1, -1], "further_charges_may_be_stable": true, "transition_levels": [{"charges": "+1/-1", "above_valence_band_eV": 0.07, "below_conduction_band_eV": 0.64}]}}}, "agreement": "The functionals r²SCAN, HSE06 and DD-RSH-CAM agree that this defect can turn positive (a donor level) or negative (an acceptor level), and that it is stable at a charge of +1 and −1. A level counts here however deep it is, and needn't dope the crystal. Further charges may be stable in each. The one level that can be compared is (+1/−1): r²SCAN, HSE06 and DD-RSH-CAM put it 1%, 13% and 10% of the way up their gaps, and differ by 12% of the gap. These results aren't independent: the hybrids start from r²SCAN's structures and spins, or from each other's, and try no other charge, and r²SCAN takes HSE06's band edges.", "formation_energy_from_the_elements_in_mid_gap": {"about": "The guest comes from its element at 0 K, and any atom that it replaces returns to its own, so no compound limits their chemical potentials. The Fermi level is in the middle of HSE06's gap, and each method has its own lowest charge there. The elements have r²SCAN's structures and magnetic orders in each method, but for weak moments and moves worth under 0.05 eV, and any change that r²SCAN found in a larger supercell is added in each. Unless it's noted otherwise, the r²SCAN and rev-vdW-DF2 values are VASP's, shifted by our DFT code's difference from it on single points in r²SCAN. The HSE06 value comes from the same code and supercells as its levels, with no dispersion forces. The rev-vdW-DF2 value comes from single points in VASP on r²SCAN's structures and spins, at each charge within 0.5 eV of the lowest in r²SCAN. HSE06's and rev-vdW-DF2's formation energies haven't been checked against measurements.", "r²SCAN": {"program": "VASP, shifted towards our DFT code", "charge": -1, "energy_eV": -2.0}, "HSE06": {"program": "our DFT code", "charge": -1, "energy_eV": -1.73, "by_charge_with_fermi_level_at_valence_band_top_eV": {"+1": -1.55, "−1": -1.35}}, "rev-vdW-DF2": {"program": "VASP, shifted towards our DFT code", "charge": -1, "energy_eV": -2.11}, "agreement": {"on_the_sign": "they agree", "spread_eV": 0.38, "spread_as_percent_of_the_mean_size": 20}}, "explaining_quantities": {"about": "These are for the first supercell, and the charges that came out stable, except those whose energy is only an estimate. Each functional relaxes from the last one's structure, and stops once it's predicted to gain under 8 meV more (16 in r²SCAN, after its first step), so distances may be a few hundredths of an Å off its own minimum, or still the last one's. One k-point can split bonds that should be equal, by as much as 6% for a soft centre in a narrow gap, and so a splitting of that size doesn't show a real distortion. A guest's move off its site may be false too. Orbitals are Kohn–Sham ones at the supercell's one k-point, which misses the band edges, and count from that functional's own valence-band top with no correction for the cell's charge, so they aren't transition levels. The nearest atoms needn't all be bonded.", "host_band_edges_on_r²SCAN's_structure_with_the_mean_potentials_aligned": {"r²SCAN": {"valence_band_top_eV": 0.0, "conduction_band_bottom_eV": 0.39}, "HSE06": {"valence_band_top_eV": -0.14, "conduction_band_bottom_eV": 0.62}}, "host_static_permittivity_in_r²SCAN_principal_values": [17.6, 17.6, 17.6], "r²SCAN": {"moments_and_shares": "within VASP's atomic spheres", "by_charge": {"+1": {"nearest_atoms_Å": {"Ge": [1.92, 1.94, 2.84, 3.07]}, "largest_move_of_a_host_atom_Å": 0.6, "the_cell's_moment_μB": 0, "highest_filled_orbital": {"eV": -0.39, "percent_on_the_guest": 0}, "lowest_empty_orbital": {"eV": 1.02, "percent_on_the_guest": 0}}, "-1": {"no_atom_moved_in_this_functional": true, "nearest_atoms_Å": {"Ge": [2.39, 2.4, 2.45, 2.45, 2.85, 2.85, 2.85, 2.87, 2.87, 2.87]}, "largest_move_of_a_host_atom_Å": 0.06, "the_cell's_moment_μB": 0, "highest_filled_orbital": {"eV": -0.19, "percent_on_the_guest": 0}, "lowest_empty_orbital": {"eV": 1.1, "percent_on_the_guest": 0}}}}, "HSE06": {"moments_and_shares": "Hirshfeld's and Voronoi's, in our DFT code", "by_charge": {"+1": {"nearest_atoms_Å": {"Ge": [1.91, 1.94, 2.85, 3.07]}, "largest_move_of_a_host_atom_Å": 0.6, "the_cell's_moment_μB": 0, "highest_filled_orbital": {"eV": -0.46, "percent_on_the_guest": 0}, "lowest_empty_orbital": {"eV": 1.41, "percent_on_the_guest": 1}}, "-1": {"no_atom_moved_in_this_functional": true, "nearest_atoms_Å": {"Ge": [2.39, 2.4, 2.45, 2.45, 2.85, 2.85, 2.85, 2.87, 2.87, 2.87]}, "largest_move_of_a_host_atom_Å": 0.06, "the_cell's_moment_μB": 0, "highest_filled_orbital": {"eV": -0.27, "percent_on_the_guest": 0}, "lowest_empty_orbital": {"eV": 1.48, "percent_on_the_guest": 0}}}}, "DD-RSH-CAM": {"moments_and_shares": "Hirshfeld's and Voronoi's, in our DFT code", "by_charge": {"+1": {"nearest_atoms_Å": {"Ge": [1.87, 1.89, 2.88, 3.08]}, "largest_move_of_a_host_atom_Å": 0.57, "the_cell's_moment_μB": 0, "highest_filled_orbital": {"eV": -0.43, "percent_on_the_guest": 1}, "lowest_empty_orbital": {"eV": 1.29, "percent_on_the_guest": 1}}, "-1": {"no_atom_moved_in_this_functional": true, "nearest_atoms_Å": {"Ge": [2.39, 2.4, 2.45, 2.45, 2.85, 2.85, 2.85, 2.87, 2.87, 2.87]}, "largest_move_of_a_host_atom_Å": 0.06, "the_cell's_moment_μB": 0, "highest_filled_orbital": {"eV": -0.23, "percent_on_the_guest": 0}, "lowest_empty_orbital": {"eV": 1.35, "percent_on_the_guest": 0}}}}}, "structure": {"host": {"relaxed_in": "r²SCAN", "relaxed_by": "our DFT code", "origin_choice": 2, "cell": {"a": 5.676}, "sites": [["Ge", "8a", 0.125, 0.125, 0.125]], "starting_structure": "a measured one from the Crystallography Open Database"}, "defect_in_r²SCAN": {"supercell_vectors_Å": [[8.515, -8.515, 0.0], [8.515, 0.0, 8.515], [0.0, -8.515, 8.515]], "the_16_nearest_atoms_from_the_guest_by_charge_Å": {"+1": [["Ge", 0.75, -0.79, -1.58], ["Ge", -1.35, 1.31, 0.49], ["Ge", 1.98, -2.03, 0.11], ["Ge", 0.38, 2.54, 1.68], ["Ge", -2.58, -0.42, 1.67], ["Ge", 1.84, 1.04, -2.72], ["Ge", -1.08, -1.88, -2.72], ["Ge", 1.77, 0.98, 2.95], ["Ge", 3.21, -0.43, 1.53], ["Ge", -1.02, -1.81, 2.95], ["Ge", 0.39, -3.25, 1.54], ["Ge", -2.43, 2.39, -1.37], ["Ge", 3.23, 2.42, -1.24], ["Ge", 1.8, 3.85, 0.15], ["Ge", -2.46, -3.27, -1.24], ["Ge", -3.89, -1.84, 0.15]], "-1": [["Ge", 1.39, 1.37, -1.38], ["Ge", -1.38, -1.4, -1.38], ["Ge", 1.41, -1.41, 1.42], ["Ge", -1.41, 1.41, 1.43], ["Ge", -2.85, -0.01, 0.01], ["Ge", 0.0, 0.0, 2.85], ["Ge", 0.0, 2.85, 0.01], ["Ge", 2.87, -0.01, 0.01], ["Ge", 0.01, -2.87, 0.0], ["Ge", 0.01, -0.01, -2.87], ["Ge", -4.26, 1.41, -1.4], ["Ge", -1.41, 4.26, -1.4], ["Ge", -1.41, 1.41, -4.26], ["Ge", -4.25, -1.42, 1.43], ["Ge", 1.42, 4.26, 1.43], ["Ge", 1.42, -1.43, -4.26]]}}}, "notes": {"on all the methods": ["Charges from +1 to −1 were calculated, in a supercell of 54 atoms whose images lie 12.0 Å apart. There, at one mean-value k-point, away from Γ, VASP relaxed 35 defect structures with PBEsol, and then, with r²SCAN, the best at each charge that the defect held. A relaxation stops, often at its first step in the second functional, once it is predicted to gain under 4 meV more in the first or 8 meV in the second (16 after its first step), and that gain is counted. One that runs out of steps may have up to 50 meV left. The size correction (after Kumagai and Oba) uses a static permittivity of 17.6. Across a direct gap of only 0.35 eV that permittivity may be too large, and so the correction too small. Of the structures in PBEsol, 24 began from random places, at charges of +1 and −1, and six of these came to no usable end. Where PBEsol left other forms near the best there, the lowest few were relaxed in r²SCAN too. Last, two in PBEsol began from the best structure of a nearby charge. That stage found no clearly lower state that is counted. Since the first supercell's size can decide between close structures, one more of them, at a charge of +1, was relaxed in r²SCAN in a larger one too. No clearly lower state came of that.", "The level (+1/−1) lies so near the valence-band top that the charge +1 may not be stable.", "Only its likeliest places and some random ones were calculated, so a lower one may have been missed.", "A guest that takes a host atom's site, and leaves that atom between the others, can count as this defect too, but the search often misses such forms. The values aren't compared with those of the two as separate defects, which may cost less.", "Only the nearest neighbours are listed, so longer bonds may be left out.", "Every value leaves out spin–orbit coupling, which in r²SCAN narrows the host's gap by 0.09 eV (26%).", "The host was relaxed with its symmetry kept. On a coarser k-mesh that both codes took, VASP's gap with the supercell's PAW files differs from our DFT code's in HSE06 by −0.033 eV (−4.3%), and in DD-RSH-CAM by −0.028 eV (−4.0%).", "DD-RSH-CAM's share of exact exchange comes from the electronic permittivity in r²SCAN, and wasn't made self-consistent. Fitted to the screening in the random-phase approximation on r²SCAN's bands, its inverse range is 1.20 Å⁻¹.", "On r²SCAN's lattice Ge's conduction-band bottom lies at Γ in r²SCAN, and in HSE06 the valleys at Γ and L are level to within 0.01 eV. A shallow donor's estimate takes the mass at Γ, which is much lighter, so it is too shallow.", "The search can still miss a lower structure. In 91 settled defects of a random sample, twelve further random starting structures at each charge that they held lowered the least energy at some Fermi level by over 0.1 eV in 11, in r²SCAN's first supercell. The median of those falls was 0.4 eV (17% of the gap), and the largest 1.9 eV. Counting unstable charges too, 27 of 424 states fell by over 0.1 eV. This record's values include no such further random structures.", "To scale any error here, 0.1 eV is 13% of this crystal's gap in HSE06. The tests and other runs of ours that the methods' notes cite mostly used earlier builds of the programs."], "on r²SCAN": ["Aligned by the mean electrostatic potential, HSE06's valence-band top lies 0.14 eV below r²SCAN's, and its conduction-band bottom 0.23 eV above r²SCAN's, whose gap is 0.39 eV with the supercell's settings. Unless it is said below, a deep level stays put while those edges move, so its depth changes by that edge's shift.", "With r²SCAN, VASP also relaxed the states that are stable or nearly so in a larger supercell, of 128 atoms whose images lie 16.1 Å apart, and corrected them likewise. That changed their energies by +0.36 eV at +1 and −0.01 eV at −1. In that cell they and the perfect crystal were last relaxed with four k-points in place of one, which by itself changed their energies by up to 0.19 eV. The results include those changes, while the structures are the first cell's. Any other charge takes the change of the nearest one that was repeated. Counting from the valence-band top, the first cell alone gave (+1/−1) at 0.20 eV. A still larger cell might move (+1/−1) by up to as much again, either way.", "The level (+1/−1) takes more than one electron at once, but there the charge 0 lies 0.00 eV higher by a hydrogen-like estimate, so near that a negative U isn't shown.", "At a charge of −1, it has 10 Ge at 2.39 to 2.87 Å. At a charge of +1, it has 2 Ge at 1.93 Å.", "From its element at 0 K, whatever else that would form, it costs 3.29 eV less.", "F₂ is taken as no richer than at 1000 K and 1 bar, and all else is at 0 K.", "The chemical potentials rest on energies at 0 K in r²SCAN, by our DFT code, of the elements, the host and any competing phases, each relaxed within its symmetry and searched for lower magnetic states in small cells. Those phases were picked from lists of known and predicted crystals by earlier calculations and learned potentials' estimates, so one may have been missed. Unmeasured cells that seem to be only the host with a little of the guest weren't counted."], "on HSE06": ["Our DFT code then relaxed the perfect cell and two of the defect's structures in HSE06, on the same lattice. The perfect cell's atoms hardly moved. The valence-band top is the perfect cell's highest level, moved by HSE06's step from its k-point to the true top, and the gap of 0.8 eV is HSE06's by our DFT code.", "At each structure's end our DFT code searched for a lower electronic state, with the net spin free. The atoms were held in that search, so it can miss a state that is lower only once they have moved. For the states that count it found none more than 0.03 eV lower.", "With r²SCAN, VASP also relaxed the states that are stable or nearly so in a larger supercell, of 128 atoms whose images lie 16.1 Å apart, and corrected them likewise. That changed their energies by +0.36 eV at +1 and −0.01 eV at −1. In that cell they and the perfect crystal were last relaxed with four k-points in place of one, which by itself changed their energies by up to 0.19 eV. HSE06 wasn't run in that cell, and its energies at those charges are given the same changes. A still larger cell might move a level by up to as much again, either way. Any other charge takes the change of the nearest one that was repeated.", "As the Fermi level rises through the gap, the defect's charge goes from +1 to −1. (+1/−1) lies 0.10 eV above the valence-band top and 0.66 eV below the conduction-band bottom. It takes more than one electron at once, but there the charge 0 lies 0.09 eV higher by a hydrogen-like estimate, so near that a negative U isn't shown.", "Counting from the valence-band top, the study from r²SCAN's energies, in the same gap, has (+1/−1) at 0.01 eV.", "At a charge of −1, it has 10 Ge at 2.39 to 2.87 Å. At a charge of +1, it has 2 Ge at 1.92 Å.", "The defect's own relaxation in HSE06 gained 0.02 eV at +1 and 0.00 eV at −1."], "on DD-RSH-CAM": ["Our DFT code then relaxed the perfect cell and two of the defect's structures in DD-RSH-CAM, on the same lattice. The perfect cell's atoms hardly moved. The valence-band top is the perfect cell's highest level, moved by DD-RSH-CAM's step from its k-point to the true top, and the gap of 0.7 eV is DD-RSH-CAM's by our DFT code. DD-RSH-CAM's share of exact exchange falls from 100% at short range to 6% at long range, which is the inverse of the crystal's electronic permittivity, and is half way between at 0.4 Å.", "At each structure's end our DFT code searched for a lower electronic state, with the net spin free. The atoms were held in that search, so it can miss a state that is lower only once they have moved. For the states that count it found none more than 0.03 eV lower.", "With r²SCAN, VASP also relaxed the states that are stable or nearly so in a larger supercell, of 128 atoms whose images lie 16.1 Å apart, and corrected them likewise. That changed their energies by +0.36 eV at +1 and −0.01 eV at −1. In that cell they and the perfect crystal were last relaxed with four k-points in place of one, which by itself changed their energies by up to 0.19 eV. DD-RSH-CAM wasn't run in that cell, and its energies at those charges are given the same changes. A still larger cell might move a level by up to as much again, either way. Any other charge takes the change of the nearest one that was repeated.", "As the Fermi level rises through the gap, the defect's charge goes from +1 to −1. (+1/−1) lies 0.07 eV above the valence-band top and 0.64 eV below the conduction-band bottom. It takes more than one electron at once, but there the charge 0 lies 0.06 eV higher by a hydrogen-like estimate, so near that a negative U isn't shown.", "Counting from the valence-band top, the study from r²SCAN's energies, in HSE06's gap of 0.8 eV, has (+1/−1) at 0.01 eV. That puts (+1/−1) 0.75 eV below HSE06's conduction-band bottom.", "At a charge of −1, it has 10 Ge at 2.39 to 2.87 Å. At a charge of +1, it has 2 Ge at 1.88 Å.", "The defect's own relaxation in DD-RSH-CAM gained 0.05 eV at +1 and 0.00 eV at −1."]}, "run_times": ["HSE06 single point, with a search for lower states, in our DFT code (54 atoms): 18 s on one H100.", "HSE06 relaxation, with a search for lower states, in our DFT code, 2 runs (54 to 55 atoms): 11 to 19 s each on one H200.", "HSE06 band edges of the host in our DFT code (2 atoms): 11 s on 16 vCPUs (AMD EPYC).", "HSE06 relaxation, with a search for lower states, in our DFT code (55 atoms): 20 s on one H100.", "DD-RSH-CAM single point, with a search for lower states, in our DFT code (54 atoms): 24 s on one H100.", "DD-RSH-CAM relaxation, with a search for lower states, in our DFT code, 2 runs (54 to 55 atoms): 11 to 28 s each on one H200.", "DD-RSH-CAM band edges of the host in our DFT code (2 atoms): 11 s on 16 vCPUs (AMD EPYC).", "DD-RSH-CAM relaxation, with a search for lower states, in our DFT code (55 atoms): 27 s on one H100.", "HSE06 single point of a reference in our DFT code (2 atoms): 5 s on 8 vCPUs (AMD EPYC).", "r²SCAN single point, with a search for lower states, in our DFT code, 3 runs (54 to 55 atoms): 71 to 107 s each on 8 vCPUs (AMD EPYC).", "r²SCAN single point of a reference in our DFT code (2 atoms): 5 s on 8 vCPUs (AMD EPYC)."]}